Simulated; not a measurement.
{"formula": "Tl2CuCdCl6", "space_group": "I4/m", "property": "effective masses", "method": {"name": "r²SCAN+rVV10 without spin–orbit coupling or phonons, as the bare bands' conductivity masses, averaged over each edge's carriers at 300 K", "program": "The DFT code and BoltzTraP2 26.3.1"}, "notes": ["A carrier's mass is the harmonic mean over directions.", "The distance to the next band is the least at one k-point, among the states within 0.1 eV of the edge.", "The masses are averaged over magnetic domains.", "The moments are held in their order, which a real crystal may have lost at 300 K. Another order, even of nearly the same energy, can halve or double a heavy mass.", "The remaining notes are on the crystal's structure and ground state.", "r²SCAN binds monovalent Cu in halides too weakly against divalent Cu and the metal, by 0.3 to 0.5 eV for each Cu atom in our tests against measurement. So it makes the real CuCl, CuBr and CuI unstable, and halides with less Cu too stable.", "Without a U, the gap in r²SCAN+rVV10 of a compound with moments on an open d shell can be several times too narrow.", "r²SCAN+rVV10 can choose the wrong magnetic order, or give one to a crystal that really has none."], "caution": "Some of these results are doubtful; see the notes after them.", "values": {"electron_mass_mₑ": 4.0, "electron_masses_by_direction_mₑ": {"in the ab plane": 2.9, "along c": 16}, "electron_density_of_states_mass_mₑ": 5.7, "effective_density_of_conduction_states_at_300_K_per_cm3": 3.4e+20, "distance_to_the_next_conduction_band_of_its_spin_eV": 2.96, "hole_mass_mₑ": 2.4, "hole_masses_by_direction_mₑ": {"in the ab plane": 2.5, "along c": 2.3}, "hole_density_of_states_mass_mₑ": 4.6, "effective_density_of_valence_states_at_300_K_per_cm3": 2.4e+20, "distance_to_the_next_valence_band_of_its_spin_eV": 0.03}, "structure": {"cell": {"a": 6.786, "c": 10.789}, "sites": [["Tl", "4d", 0, 0.5, 0.25], ["Cu", "2a", 0, 0, 0], ["Cd", "2b", 0, 0, 0.5], ["Cl", "4e", 0, 0, 0.2652], ["Cl", "8h", 0.1712, 0.2895, 0]], "relaxed_in": "r²SCAN+rVV10", "starting_structure": "a calculated one from the Alexandria database"}, "ground_state": {"method": "r²SCAN+rVV10", "program": "dft", "energy_above_hull_meV_per_atom": 29, "magnetic_order": "antiferromagnetic"}, "notes_on_the_results": {"notes": ["HSE06 puts a band edge in another valley, so the masses may differ from these.", "The gap of these bands, 0.93 eV, is well under HSE06's, 2.21, but HSE06 can overstate the gaps of such compounds, so either may be the nearer.", "The magnetic cell is twice as large as the crystal's primitive cell. That folds the bands, so the next band can be the same one, brought from another wavevector."], "on_the_method": {"known_error": "We have no test on magnets or on bands as narrow as its electrons', whose masses depend strongly on the functional, and whose real carriers often hop as small polarons."}}, "run_times": {"this_property": ["r²SCAN+rVV10 single point with band energies, 7 runs (20 atoms, 108 k-points, spin-polarised): from 28 s (bands at 2 k-points) to 2.7 min (bands at 320 k-points) on 16 vCPUs (Intel Xeon), summing to 11 min.", "BoltzTraP2, band interpolation and Boltzmann transport (20 atoms, 14 bands, 623 irreducible k-points): 25 s on 4 vCPUs (AMD EPYC).", "Together these used 2.9 vCPU-hours."]}}